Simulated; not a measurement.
{"material": "amorphous B₀.₅Ga₀.₅O₀.₉₁N₀.₃₉ on Ge", "family": "amorphous insulators on silicon, germanium and other cubic channels", "design": {"channel": "Ge", "host": "B", "guest": "Ga", "share": 0.5, "nitrogen": 0.3}, "what": "one periodic stack of amorphous B₀.₅Ga₀.₅O₀.₉₁N₀.₃₉ and Ge(001), with two interfaces", "formula": "Ga36B36Ge88N32O76", "method": "A stack is periodic, with two abrupt interfaces on Ge(001), and has no native oxide, interlayer, hydrogen or fixed charge. The insulator has just enough extra anions to take the electrons of the faces' cut bonds. The insulator was melted and quenched between the faces by the learned potential PET-MAD, with every mass set to 25 u, under restraints that keep the channel whole, its back bonds free of anions, the anions apart and the film unpolarised. Then r²SCAN relaxed it for up to about eight steps at one k-point, with the channel's inner planes held, and lined up the two sides by the potentials at their atoms. The insulator's edges are medians over 6 cells of the glass alone, which PET-MAD quenched and r²SCAN relaxed. They are from PBE0 with 1/ε∞ of exact exchange, in one snapshot of PET-MAD's zero-point and 300 K vibrations. The channel's edges are HSE06's at r²SCAN's lattice, with the valence edge raised as spin–orbit coupling raises r²SCAN's. The code is our DFT code, but for the channel's lattice and spin–orbit shift and the glass's ε∞, which are VASP's.", "check_against_measurements": {"summary": "This method failed its check, against internal photoemission from one group on 12 channels and photoemission from seven groups on silicon. Between channels, a change in the insulator's conduction edge over the channel's valence edge was 0.68 eV off (root mean square), where 0.5 was allowed and predicting no change gives 0.70. A change of insulator was 0.69 eV off for electrons, against 0.64, and 0.87 for holes, against 0.92. Without silica, both were about twice as far off as predicting no change. Against internal photoemission, the conduction edges of insulators other than silica lay 0.5 eV too low on silicon, on average, and 0.5 eV too high on germanium. Barriers for holes were 0.7 eV too high on average, and Al₂O₃'s and HfO₂'s on silicon 0.9 to 2.3 eV too high. Nine of the alloy channels weren't compared, SiGe among them. The channel's gap, which the barrier for electrons subtracts, is unchecked, as are the density, the permittivity and the bonds.", "properties": {}}, "caveats": ["The potential feels no long-range field, and it sets where the ions near the interface end up, and so the interface's dipole. Melting eight pairs again in r²SCAN moved their mean barriers by up to 0.7 eV, and the standard errors leave that out.", "A stack has a gap if r²SCAN gives it over 0.3 eV at its one k-point. The others are averaged in, and the mean is unsound if they are the majority.", "By our own rule, a cell is partly crystallised if its cations' strongest Bragg peak is over half a perfect crystal's. Glassy ones have 0.15 to 0.4 of it, and some lie between.", "The hybrid's gaps of these glasses can miss those of real films by about 2 eV either way. Silica's is 9.9 eV against a measured 8.9 (Afanas'ev and Stesmans, 2000)."], "this_stack": {"electron_barrier_ev": 2.081, "hole_barrier_ev": 2.762, "r2scan_gap_at_one_k_point_ev": 0.811}, "mean_of_all_stacks": {"electron_barrier_ev": 2.144, "hole_barrier_ev": 2.695, "percent_with_a_gap": 50.0}, "partly_crystallised": false, "strongest_bragg_peak_of_the_cations": 0.108, "mean_atom_of_the_channel_faces": {"bonds_to_insulator_anions": 2.0, "bonds_to_insulator_cations": 0.125, "bonds_along_the_face": 0.0, "share_with_under_four_bonds": 0.0}, "largest_force_left_ev_angstrom": 0.131, "quench_ps": 15.0, "structure_from_learned_potential": {"lattice_angstrom": [[11.361, 0.0, 0.0], [0.0, 11.361, 0.0], [0.0, 0.0, 33.097]], "sites_fractional": [["Ge", 0.9931, 0.9716, 0.4313], ["Ge", 0.2936, 0.2828, 0.4273], ["Ge", 0.9789, 0.4712, 0.4323], ["Ge", 0.2828, 0.7868, 0.4328], ["Ge", 0.4825, 0.0083, 0.4277], ["Ge", 0.7605, 0.2634, 0.4239], ["Ge", 0.4943, 0.4825, 0.4249], ["Ge", 0.7786, 0.771, 0.4336], ["Ge", 0.1293, 0.3766, 0.3896], ["Ge", 0.3774, 0.1361, 0.3809], ["Ge", 0.1317, 0.8698, 0.3867], ["Ge", 0.3766, 0.6309, 0.3888], ["Ge", 0.631, 0.3799, 0.3812], ["Ge", 0.8823, 0.117, 0.3884], ["Ge", 0.6258, 0.876, 0.3908], ["Ge", 0.8805, 0.6256, 0.3895], ["Ge", 0.0035, 0.2485, 0.3455], ["Ge", 0.2484, 0.0015, 0.3432], ["Ge", 0.0036, 0.7486, 0.3444], ["Ge", 0.2497, 0.5058, 0.3454], ["Ge", 0.5066, 0.2542, 0.3405], ["Ge", 0.7497, 0.9999, 0.3454], ["Ge", 0.5033, 0.7508, 0.3451], ["Ge", 0.7565, 0.5084, 0.3429], ["Ge", 0.125, 0.125, 0.3004], ["Ge", 0.375, 0.375, 0.3004], ["Ge", 0.125, 0.625, 0.3004], ["Ge", 0.375, 0.875, 0.3004], ["Ge", 0.625, 0.125, 0.3004], ["Ge", 0.875, 0.375, 0.3004], ["Ge", 0.625, 0.625, 0.3004], ["Ge", 0.875, 0.875, 0.3004], ["Ge", 0.0, 0.0, 0.2574], ["Ge", 0.25, 0.25, 0.2574], ["Ge", 0.0, 0.5, 0.2574], ["Ge", 0.25, 0.75, 0.2574], ["Ge", 0.5, 0.0, 0.2574], ["Ge", 0.75, 0.25, 0.2574], ["Ge", 0.5, 0.5, 0.2574], ["Ge", 0.75, 0.75, 0.2574], ["Ge", 0.125, 0.375, 0.2145], ["Ge", 0.375, 0.125, 0.2145], ["Ge", 0.125, 0.875, 0.2145], ["Ge", 0.375, 0.625, 0.2145], ["Ge", 0.625, 0.375, 0.2145], ["Ge", 0.875, 0.125, 0.2145], ["Ge", 0.625, 0.875, 0.2145], ["Ge", 0.875, 0.625, 0.2145], ["Ge", 0.0, 0.25, 0.1716], ["Ge", 0.25, 0.0, 0.1716], ["Ge", 0.0, 0.75, 0.1716], ["Ge", 0.25, 0.5, 0.1716], ["Ge", 0.5, 0.25, 0.1716], ["Ge", 0.75, 0.0, 0.1716], ["Ge", 0.5, 0.75, 0.1716], ["Ge", 0.75, 0.5, 0.1716], ["Ge", 0.125, 0.125, 0.1287], ["Ge", 0.375, 0.375, 0.1287], ["Ge", 0.125, 0.625, 0.1287], ["Ge", 0.375, 0.875, 0.1287], ["Ge", 0.625, 0.125, 0.1287], ["Ge", 0.875, 0.375, 0.1287], ["Ge", 0.625, 0.625, 0.1287], ["Ge", 0.875, 0.875, 0.1287], ["Ge", 0.003, 0.9952, 0.0857], ["Ge", 0.2528, 0.2486, 0.0831], ["Ge", 0.9988, 0.4951, 0.0831], ["Ge", 0.2527, 0.7516, 0.0868], ["Ge", 0.4982, 0.9999, 0.0843], ["Ge", 0.7534, 0.2506, 0.0848], ["Ge", 0.502, 0.4945, 0.0878], ["Ge", 0.7588, 0.746, 0.0856], ["Ge", 0.1305, 0.3735, 0.0391], ["Ge", 0.3771, 0.1239, 0.0371], ["Ge", 0.136, 0.8785, 0.0427], ["Ge", 0.3785, 0.6217, 0.0485], ["Ge", 0.6303, 0.3825, 0.0434], ["Ge", 0.881, 0.1204, 0.0434], ["Ge", 0.6318, 0.8724, 0.0459], ["Ge", 0.8737, 0.6203, 0.0389], ["Ge", 0.0288, 0.214, 0.0005], ["Ge", 0.2392, 0.0069, 0.9913], ["Ge", 0.0389, 0.7234, 0.0053], ["Ge", 0.2513, 0.5186, 0.0014], ["Ge", 0.5288, 0.238, 0.9999], ["Ge", 0.7312, 0.0157, 0.0021], ["Ge", 0.5198, 0.7295, 0.0082], ["Ge", 0.7168, 0.5288, 0.9948], ["N", 0.2044, 0.4033, 0.8866], ["Ga", 0.2957, 0.5047, 0.8556], ["Ga", 0.7684, 0.5427, 0.8659], ["O", 0.0298, 0.0903, 0.5788], ["B", 0.3783, 0.5521, 0.6054], ["N", 0.3608, 0.9238, 0.4536], ["O", 0.7115, 0.7336, 0.7895], ["O", 0.0591, 0.163, 0.6682], ["O", 0.0239, 0.5121, 0.4808], ["Ga", 0.8088, 0.3083, 0.5085], ["Ga", 0.4379, 0.2088, 0.9077], ["O", 0.9873, 0.4562, 0.9494], ["Ga", 0.9415, 0.9629, 0.5731], ["B", 0.7029, 0.773, 0.6687], ["Ga", 0.7527, 0.6041, 0.629], ["Ga", 0.3715, 0.7891, 0.5783], ["B", 0.6144, 0.792, 0.7823], ["O", 0.6522, 0.2155, 0.6764], ["B", 0.9309, 0.2869, 0.7982], ["O", 0.7038, 0.3413, 0.7298], ["B", 0.4056, 0.4138, 0.6706], ["O", 0.3539, 0.4287, 0.9736], ["Ga", 0.4431, 0.9355, 0.5086], ["B", 0.6999, 0.3191, 0.6911], ["O", 0.925, 0.2577, 0.9604], ["B", 0.4104, 0.1685, 0.6687], ["B", 0.4238, 0.806, 0.7413], ["Ga", 0.2743, 0.2393, 0.7296], ["N", 0.8618, 0.2755, 0.6167], ["Ga", 0.346, 0.9182, 0.6647], ["Ga", 0.1777, 0.2439, 0.8783], ["B", 0.8962, 0.8264, 0.6323], ["N", 0.3479, 0.8805, 0.8527], ["N", 0.2198, 0.72, 0.4754], ["N", 0.8446, 0.9015, 0.5327], ["Ga", 0.6906, 0.2392, 0.8458], ["Ga", 0.0638, 0.4796, 0.9], ["O", 0.1141, 0.6207, 0.7562], ["Ga", 0.242, 0.866, 0.8059], ["Ga", 0.0811, 0.7022, 0.5759], ["Ga", 0.4501, 0.2371, 0.4904], ["O", 0.096, 0.9659, 0.6884], ["B", 0.7168, 0.7909, 0.8895], ["O", 0.2887, 0.9279, 0.9407], ["O", 0.6391, 0.4727, 0.5838], ["B", 0.1036, 0.6751, 0.9417], ["B", 0.7749, 0.2242, 0.5896], ["B", 0.7911, 0.6383, 0.7817], ["Ga", 0.29, 0.0127, 0.8877], ["O", 0.3831, 0.9342, 0.61], ["O", 0.9391, 0.0017, 0.9187], ["O", 0.5913, 0.3314, 0.8061], ["O", 0.4242, 0.089, 0.8093], ["O", 0.9805, 0.1805, 0.7969], ["N", 0.2225, 0.757, 0.5544], ["N", 0.2156, 0.8148, 0.6564], ["Ga", 0.1047, 0.0858, 0.8004], ["B", 0.6517, 0.6133, 0.4835], ["O", 0.8005, 0.5977, 0.7413], ["Ga", 0.7191, 0.4003, 0.7793], ["N", 0.6051, 0.6331, 0.9746], ["B", 0.223, 0.7397, 0.514], ["Ga", 0.0131, 0.2139, 0.6114], ["O", 0.8719, 0.4432, 0.527], ["B", 0.3114, 0.5408, 0.717], ["O", 0.3233, 0.8413, 0.7585], ["O", 0.5061, 0.2701, 0.863], ["Ga", 0.5001, 0.9808, 0.8409], ["N", 0.6805, 0.6703, 0.8859], ["Ga", 0.9065, 0.1582, 0.9089], ["B", 0.0968, 0.2776, 0.6779], ["O", 0.7407, 0.0252, 0.4834], ["O", 0.6088, 0.9057, 0.8003], ["O", 0.1404, 0.6253, 0.6244], ["O", 0.6262, 0.1198, 0.9821], ["N", 0.8781, 0.8804, 0.4568], ["O", 0.8852, 0.4925, 0.6267], ["Ga", 0.9906, 0.5357, 0.8126], ["B", 0.7109, 0.9749, 0.8138], ["B", 0.1918, 0.5504, 0.7756], ["Ga", 0.2681, 0.3182, 0.6277], ["N", 0.9777, 0.626, 0.5409], ["Ga", 0.6786, 0.3268, 0.9254], ["O", 0.918, 0.0714, 0.7098], ["B", 0.8979, 0.3834, 0.9564], ["O", 0.5193, 0.756, 0.7602], ["Ga", 0.475, 0.6594, 0.6711], ["B", 0.4958, 0.3522, 0.8317], ["N", 0.6286, 0.6779, 0.6567], ["B", 0.113, 0.639, 0.7138], ["Ga", 0.5446, 0.6448, 0.9184], ["O", 0.9354, 0.5174, 0.8652], ["O", 0.7568, 0.5356, 0.8071], ["Ga", 0.0434, 0.5067, 0.6463], ["O", 0.8087, 0.288, 0.8081], ["O", 0.1361, 0.3127, 0.7132], ["O", 0.4916, 0.0527, 0.8979], ["O", 0.8225, 0.9485, 0.8094], ["O", 0.7398, 0.4012, 0.6621], ["O", 0.4854, 0.8133, 0.54], ["Ga", 0.893, 0.6882, 0.7098], ["N", 0.3699, 0.288, 0.6829], ["N", 0.3926, 0.4318, 0.6256], ["B", 0.8299, 0.3831, 0.6353], ["O", 0.4271, 0.8362, 0.9824], ["O", 0.4679, 0.4985, 0.9157], ["B", 0.125, 0.8475, 0.6841], ["O", 0.2875, 0.1615, 0.9174], ["O", 0.7376, 0.699, 0.4819], ["N", 0.9612, 0.8073, 0.5957], ["O", 0.018, 0.2367, 0.8838], ["N", 0.0889, 0.918, 0.7989], ["Ga", 0.6543, 0.0336, 0.9084], ["O", 0.74, 0.6484, 0.5725], ["O", 0.6632, 0.1941, 0.603], ["B", 0.9578, 0.5245, 0.5162], ["O", 0.3364, 0.6646, 0.851], ["O", 0.0786, 0.0337, 0.4706], ["O", 0.2274, 0.6065, 0.6958], ["N", 0.4181, 0.3632, 0.4516], ["O", 0.9776, 0.3931, 0.787], ["Ga", 0.2328, 0.0398, 0.4834], ["O", 0.1648, 0.5304, 0.8147], ["B", 0.2366, 0.6955, 0.6425], ["N", 0.7751, 0.4148, 0.9608], ["O", 0.467, 0.2781, 0.5428], ["O", 0.6329, 0.5494, 0.5181], ["O", 0.3553, 0.0728, 0.6846], ["O", 0.8722, 0.3585, 0.4473], ["O", 0.2891, 0.5057, 0.7556], ["N", 0.6955, 0.2354, 0.4746], ["Ga", 0.8264, 0.9441, 0.6982], ["O", 0.2452, 0.1786, 0.6057], ["N", 0.7378, 0.1789, 0.9012], ["O", 0.8812, 0.8362, 0.7355], ["N", 0.514, 0.3082, 0.9477], ["B", 0.821, 0.9382, 0.4926], ["O", 0.9116, 0.6796, 0.7988], ["O", 0.1204, 0.1044, 0.9774], ["O", 0.6384, 0.8848, 0.8838], ["N", 0.2453, 0.1561, 0.7738], ["O", 0.8802, 0.9416, 0.6431], ["O", 0.4042, 0.5475, 0.566], ["Ga", 0.8628, 0.7414, 0.5462], ["O", 0.0152, 0.5703, 0.696], ["N", 0.1585, 0.6333, 0.9802], ["Ga", 0.3177, 0.0609, 0.5816], ["B", 0.3798, 0.836, 0.9444], ["O", 0.7019, 0.3979, 0.8761], ["N", 0.4198, 0.5136, 0.696], ["N", 0.1033, 0.349, 0.6393], ["O", 0.0752, 0.7608, 0.7068], ["N", 0.3153, 0.0162, 0.5303], ["O", 0.6816, 0.877, 0.6874], ["B", 0.6071, 0.1906, 0.639], ["O", 0.4311, 0.8062, 0.6982], ["O", 0.5903, 0.5871, 0.4498], ["B", 0.0213, 0.0599, 0.6909], ["O", 0.6589, 0.0702, 0.8334], ["B", 0.3109, 0.1225, 0.8089], ["O", 0.831, 0.8254, 0.9009], ["B", 0.4417, 0.4231, 0.9454], ["B", 0.8537, 0.9226, 0.9236], ["Ga", 0.493, 0.4093, 0.5695], ["O", 0.2852, 0.1947, 0.4731], ["B", 0.6598, 0.1122, 0.4808], ["O", 0.1219, 0.6347, 0.9049], ["B", 0.6731, 0.5582, 0.5569], ["N", 0.5323, 0.0822, 0.4786], ["O", 0.4128, 0.432, 0.8264], ["Ga", 0.9407, 0.8486, 0.7889], ["N", 0.8317, 0.7366, 0.6568], ["O", 0.7999, 0.2035, 0.5504], ["B", 0.3641, 0.761, 0.8727], ["N", 0.3568, 0.667, 0.6253], ["N", 0.4142, 0.7585, 0.9133], ["N", 0.2261, 0.1099, 0.8442], ["O", 0.4902, 0.1582, 0.6375], ["O", 0.02, 0.761, 0.9529], ["O", 0.756, 0.9548, 0.951]]}, "structure_after_r2scan": {"lattice_angstrom": [[11.361, 0.0, 0.0], [0.0, 11.361, 0.0], [0.0, 0.0, 33.097]], "sites_fractional": [["Ge", 0.9851, 0.9696, 0.4307], ["Ge", 0.2874, 0.281, 0.4251], ["Ge", 0.9737, 0.4688, 0.432], ["Ge", 0.2737, 0.7828, 0.4322], ["Ge", 0.4744, 0.0049, 0.4268], ["Ge", 0.7539, 0.2637, 0.4216], ["Ge", 0.4873, 0.4804, 0.4234], ["Ge", 0.7733, 0.7687, 0.4336], ["Ge", 0.1241, 0.3771, 0.389], ["Ge", 0.3734, 0.1347, 0.3801], ["Ge", 0.1253, 0.8687, 0.3865], ["Ge", 0.3721, 0.6317, 0.3886], ["Ge", 0.6253, 0.3807, 0.38], ["Ge", 0.8771, 0.1163, 0.3883], ["Ge", 0.6206, 0.8741, 0.3915], ["Ge", 0.8764, 0.6245, 0.3899], ["Ge", 0.0004, 0.2468, 0.3449], ["Ge", 0.2456, 0.9987, 0.3427], ["Ge", 0.0006, 0.7461, 0.3437], ["Ge", 0.2479, 0.505, 0.3448], ["Ge", 0.504, 0.2518, 0.3396], ["Ge", 0.7468, 0.9971, 0.3451], ["Ge", 0.5015, 0.749, 0.3446], ["Ge", 0.7548, 0.5069, 0.3422], ["Ge", 0.125, 0.125, 0.3004], ["Ge", 0.375, 0.375, 0.3004], ["Ge", 0.125, 0.625, 0.3004], ["Ge", 0.375, 0.875, 0.3004], ["Ge", 0.625, 0.125, 0.3004], ["Ge", 0.875, 0.375, 0.3004], ["Ge", 0.625, 0.625, 0.3004], ["Ge", 0.875, 0.875, 0.3004], ["Ge", 0.0, 0.0, 0.2574], ["Ge", 0.25, 0.25, 0.2574], ["Ge", 0.0, 0.5, 0.2574], ["Ge", 0.25, 0.75, 0.2574], ["Ge", 0.5, 0.0, 0.2574], ["Ge", 0.75, 0.25, 0.2574], ["Ge", 0.5, 0.5, 0.2574], ["Ge", 0.75, 0.75, 0.2574], ["Ge", 0.125, 0.375, 0.2145], ["Ge", 0.375, 0.125, 0.2145], ["Ge", 0.125, 0.875, 0.2145], ["Ge", 0.375, 0.625, 0.2145], ["Ge", 0.625, 0.375, 0.2145], ["Ge", 0.875, 0.125, 0.2145], ["Ge", 0.625, 0.875, 0.2145], ["Ge", 0.875, 0.625, 0.2145], ["Ge", 0.0, 0.25, 0.1716], ["Ge", 0.25, 0.0, 0.1716], ["Ge", 0.0, 0.75, 0.1716], ["Ge", 0.25, 0.5, 0.1716], ["Ge", 0.5, 0.25, 0.1716], ["Ge", 0.75, 0.0, 0.1716], ["Ge", 0.5, 0.75, 0.1716], ["Ge", 0.75, 0.5, 0.1716], ["Ge", 0.125, 0.125, 0.1287], ["Ge", 0.375, 0.375, 0.1287], ["Ge", 0.125, 0.625, 0.1287], ["Ge", 0.375, 0.875, 0.1287], ["Ge", 0.625, 0.125, 0.1287], ["Ge", 0.875, 0.375, 0.1287], ["Ge", 0.625, 0.625, 0.1287], ["Ge", 0.875, 0.875, 0.1287], ["Ge", 0.0003, 0.9979, 0.0861], ["Ge", 0.2497, 0.2502, 0.0834], ["Ge", 0.9957, 0.4966, 0.0834], ["Ge", 0.2503, 0.7538, 0.0873], ["Ge", 0.4955, 0.0031, 0.0845], ["Ge", 0.7502, 0.2538, 0.0849], ["Ge", 0.499, 0.4973, 0.0879], ["Ge", 0.7561, 0.749, 0.0858], ["Ge", 0.1263, 0.3757, 0.0392], ["Ge", 0.373, 0.1267, 0.0369], ["Ge", 0.132, 0.88, 0.0431], ["Ge", 0.3738, 0.6238, 0.0484], ["Ge", 0.627, 0.3874, 0.043], ["Ge", 0.8754, 0.1211, 0.0434], ["Ge", 0.6275, 0.8754, 0.0459], ["Ge", 0.8692, 0.6219, 0.0389], ["Ge", 0.0214, 0.2174, 0.0013], ["Ge", 0.2317, 0.0117, 0.9927], ["Ge", 0.0339, 0.7265, 0.0067], ["Ge", 0.2443, 0.5221, 0.002], ["Ge", 0.5225, 0.2442, 0.0003], ["Ge", 0.7237, 0.021, 0.0018], ["Ge", 0.5133, 0.7343, 0.0088], ["Ge", 0.7109, 0.534, 0.9944], ["N", 0.1932, 0.4131, 0.8859], ["Ga", 0.2817, 0.5176, 0.8553], ["Ga", 0.756, 0.5506, 0.8671], ["O", 0.0018, 0.0883, 0.5781], ["B", 0.3576, 0.5492, 0.6036], ["N", 0.3522, 0.9208, 0.4529], ["O", 0.6927, 0.7408, 0.7899], ["O", 0.0422, 0.1589, 0.6654], ["O", 0.0172, 0.5, 0.4817], ["Ga", 0.7901, 0.3117, 0.5069], ["Ga", 0.4289, 0.2176, 0.9076], ["O", 0.9827, 0.46, 0.9512], ["Ga", 0.9119, 0.9605, 0.5754], ["B", 0.6789, 0.7708, 0.6689], ["Ga", 0.7293, 0.5996, 0.6298], ["Ga", 0.3536, 0.7872, 0.5767], ["B", 0.596, 0.7995, 0.7821], ["O", 0.6181, 0.2451, 0.6761], ["B", 0.916, 0.2948, 0.7998], ["O", 0.6879, 0.3706, 0.7271], ["B", 0.3827, 0.4119, 0.6693], ["O", 0.3466, 0.4311, 0.9745], ["Ga", 0.4346, 0.9337, 0.5081], ["B", 0.6761, 0.3447, 0.689], ["O", 0.916, 0.2622, 0.9617], ["B", 0.3838, 0.1672, 0.6685], ["B", 0.4026, 0.8072, 0.7415], ["Ga", 0.2483, 0.2399, 0.7289], ["N", 0.8391, 0.2772, 0.6165], ["Ga", 0.3212, 0.9163, 0.6639], ["Ga", 0.1672, 0.2537, 0.8787], ["B", 0.8699, 0.8209, 0.631], ["N", 0.3351, 0.8912, 0.8537], ["N", 0.2122, 0.7087, 0.4739], ["N", 0.8243, 0.899, 0.5323], ["Ga", 0.6771, 0.2504, 0.8449], ["Ga", 0.0524, 0.487, 0.9007], ["O", 0.086, 0.6143, 0.7543], ["Ga", 0.2257, 0.8724, 0.8073], ["Ga", 0.0608, 0.7037, 0.5732], ["Ga", 0.4404, 0.2331, 0.4885], ["O", 0.0666, 0.9591, 0.685], ["B", 0.7079, 0.7982, 0.8901], ["O", 0.2807, 0.9367, 0.9427], ["O", 0.6174, 0.4715, 0.5824], ["B", 0.0964, 0.6805, 0.9427], ["B", 0.7478, 0.2332, 0.5896], ["B", 0.7761, 0.6481, 0.7831], ["Ga", 0.2777, 0.0217, 0.8888], ["O", 0.3622, 0.9315, 0.6094], ["O", 0.9295, 0.0105, 0.9186], ["O", 0.5761, 0.3435, 0.8051], ["O", 0.405, 0.0971, 0.8079], ["O", 0.9591, 0.1849, 0.8001], ["N", 0.204, 0.7588, 0.5522], ["N", 0.1932, 0.8106, 0.6547], ["Ga", 0.0853, 0.0923, 0.8022], ["B", 0.641, 0.6119, 0.4825], ["O", 0.7867, 0.605, 0.7429], ["Ga", 0.7029, 0.4144, 0.7785], ["N", 0.598, 0.6384, 0.9749], ["B", 0.2089, 0.7352, 0.5122], ["Ga", 0.9903, 0.2146, 0.6093], ["O", 0.8511, 0.448, 0.5243], ["B", 0.2896, 0.5407, 0.7169], ["O", 0.303, 0.841, 0.7596], ["O", 0.4927, 0.2794, 0.8621], ["Ga", 0.4826, 0.9928, 0.8399], ["N", 0.6705, 0.6783, 0.8873], ["Ga", 0.8963, 0.1668, 0.909], ["B", 0.0758, 0.2743, 0.6756], ["O", 0.738, 0.0292, 0.4812], ["O", 0.5903, 0.9142, 0.7997], ["O", 0.1223, 0.6229, 0.6212], ["O", 0.6206, 0.1274, 0.9831], ["N", 0.8716, 0.878, 0.4571], ["O", 0.8723, 0.4939, 0.6218], ["Ga", 0.9754, 0.5462, 0.8138], ["B", 0.6929, 0.9833, 0.8127], ["B", 0.1721, 0.56, 0.7756], ["Ga", 0.2479, 0.3156, 0.6255], ["N", 0.9594, 0.6286, 0.5373], ["Ga", 0.6706, 0.3321, 0.9254], ["O", 0.8926, 0.0742, 0.7043], ["B", 0.8916, 0.3885, 0.9572], ["O", 0.5018, 0.7634, 0.7598], ["Ga", 0.4504, 0.6586, 0.6705], ["B", 0.482, 0.3639, 0.8314], ["N", 0.6043, 0.6773, 0.6565], ["B", 0.0885, 0.629, 0.7116], ["Ga", 0.5338, 0.6533, 0.919], ["O", 0.9225, 0.5272, 0.8667], ["O", 0.7441, 0.5449, 0.8085], ["Ga", 0.0261, 0.5047, 0.6436], ["O", 0.7919, 0.2993, 0.806], ["O", 0.1096, 0.3081, 0.7117], ["O", 0.4822, 0.0623, 0.8972], ["O", 0.8044, 0.9573, 0.8079], ["O", 0.7213, 0.4196, 0.6579], ["O", 0.4717, 0.8104, 0.5399], ["Ga", 0.876, 0.6921, 0.7093], ["N", 0.3425, 0.2871, 0.6815], ["N", 0.3735, 0.4293, 0.624], ["B", 0.8136, 0.39, 0.6321], ["O", 0.4191, 0.8415, 0.9836], ["O", 0.4579, 0.507, 0.917], ["B", 0.0993, 0.8414, 0.6812], ["O", 0.2783, 0.1712, 0.9174], ["O", 0.7268, 0.6982, 0.4819], ["N", 0.94, 0.8022, 0.5957], ["O", 0.0076, 0.2503, 0.8856], ["N", 0.0719, 0.9245, 0.7999], ["Ga", 0.6457, 0.0413, 0.9057], ["O", 0.7199, 0.6462, 0.5728], ["O", 0.6349, 0.2096, 0.6035], ["B", 0.9426, 0.5242, 0.5143], ["O", 0.3246, 0.6768, 0.8516], ["O", 0.071, 0.0321, 0.4697], ["O", 0.2023, 0.5972, 0.6947], ["N", 0.4109, 0.3604, 0.4498], ["O", 0.9708, 0.3986, 0.7912], ["Ga", 0.2257, 0.0376, 0.4815], ["O", 0.1495, 0.5519, 0.8156], ["B", 0.2159, 0.6943, 0.639], ["N", 0.769, 0.4208, 0.9599], ["O", 0.4517, 0.2746, 0.5408], ["O", 0.6158, 0.55, 0.517], ["O", 0.3258, 0.0717, 0.6835], ["O", 0.8627, 0.3595, 0.4453], ["O", 0.2725, 0.5179, 0.7569], ["N", 0.6845, 0.2348, 0.4717], ["Ga", 0.8019, 0.9445, 0.6963], ["O", 0.2271, 0.1789, 0.6016], ["N", 0.7287, 0.1863, 0.8998], ["O", 0.8638, 0.843, 0.7345], ["N", 0.5071, 0.3145, 0.9479], ["B", 0.8107, 0.9373, 0.4921], ["O", 0.8949, 0.6907, 0.8001], ["O", 0.1139, 0.1085, 0.9785], ["O", 0.6304, 0.8919, 0.8834], ["N", 0.222, 0.165, 0.7749], ["O", 0.8457, 0.9377, 0.6391], ["O", 0.3825, 0.5439, 0.5641], ["Ga", 0.8394, 0.7379, 0.5446], ["O", 0.9913, 0.5634, 0.6933], ["N", 0.1533, 0.6387, 0.9808], ["Ga", 0.3021, 0.0587, 0.5801], ["B", 0.3716, 0.8443, 0.9457], ["O", 0.6889, 0.4053, 0.8762], ["N", 0.3953, 0.511, 0.6948], ["N", 0.0834, 0.346, 0.6374], ["O", 0.0503, 0.7535, 0.704], ["N", 0.3073, 0.0161, 0.5287], ["O", 0.6581, 0.8749, 0.6877], ["B", 0.5792, 0.2057, 0.6395], ["O", 0.4055, 0.8044, 0.6983], ["O", 0.5859, 0.5846, 0.4478], ["B", 0.9977, 0.0578, 0.687], ["O", 0.6422, 0.0795, 0.8324], ["B", 0.2917, 0.131, 0.809], ["O", 0.8223, 0.8332, 0.9011], ["B", 0.4338, 0.4292, 0.946], ["B", 0.8447, 0.9304, 0.9236], ["Ga", 0.4728, 0.4059, 0.5678], ["O", 0.2777, 0.1915, 0.4704], ["B", 0.6525, 0.111, 0.4789], ["O", 0.1127, 0.6412, 0.9057], ["B", 0.6536, 0.5572, 0.5562], ["N", 0.5258, 0.0781, 0.4773], ["O", 0.4005, 0.4457, 0.8269], ["Ga", 0.9234, 0.857, 0.7882], ["N", 0.8082, 0.7333, 0.6568], ["O", 0.7691, 0.2136, 0.5501], ["B", 0.3537, 0.772, 0.8736], ["N", 0.3371, 0.6648, 0.6235], ["N", 0.405, 0.7687, 0.914], ["N", 0.2099, 0.1169, 0.8452], ["O", 0.4686, 0.1556, 0.639], ["O", 0.0129, 0.7661, 0.9546], ["O", 0.7471, 0.9622, 0.9509]]}, "definitions": "The barrier for holes is the channel's valence edge less the insulator's, and that for electrons is the insulator's conduction edge less the channel's. By our own rule, the glass's valence edge passes over one filled level for every 20 anions, which in oxides usually puts it 0.2 to 0.7 eV under the highest, and with nitrogen can put it further. Its conduction edge passes over up to as many empty levels that are spread over fewer than ten atoms.", "run_times": ["r²SCAN and HSE06 on the channel's crystal in our DFT code (8 atoms): 44 s on 16 vCPUs (Intel Xeon).", "melt, quench and vibrations of the glass with PET-MAD, 6 runs (134 atoms): 4,200 to 6,665 s each on 4 vCPUs (AMD EPYC).", "r²SCAN relaxation of the glass in our DFT code, 6 runs (134 atoms): 223 to 1,014 s each on 16 vCPUs (AMD EPYC, Intel Xeon).", "levels of the glass in our DFT code, once with HSE06 and twice with dielectric-dependent PBE0, 6 runs (134 atoms): 351 to 719 s each on 16 vCPUs (AMD EPYC, Intel Xeon).", "melt and quench of the insulator on the channel with PET-MAD, 10 runs (268 atoms): 950 to 1,632 s each on 16 vCPUs (AMD EPYC, Intel Xeon).", "r²SCAN relaxation of the stack in our DFT code, 10 runs (268 atoms): 263 to 537 s each on 16 vCPUs (AMD EPYC, Intel Xeon)."]}